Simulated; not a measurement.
{"formula": "Mg2AuGa8", "space_group": "P4/mmm", "property": "relaxed structure and formation energy", "method": {"name": "r²SCAN", "program": "dft", "known_error": "On alloys and other crystals with few anions or none in our tests, it missed measured formation enthalpies by 0.05 eV per atom and volumes by 1.5% on average. Its competing phases and elements may have used any of our builds. Put on one zero, their energies agreed within 0.13 meV per atom in nine of ten, but about one magnetic run in fifty ended in another state."}, "notes": ["The values with spin–orbit coupling rest on a further run, with no atom moved. All the others leave it out.", "The hull is built from a list of measured and predicted phases of these elements, in the same method. Most of those were relaxed by a learned potential and then loosely by DFT, which in a few left the potential's cell as it was.", "In our tests the cohesive energies of 22 transition metals missed by 0.4 eV per atom on average, and a compound carries its elements' errors in proportion.", "The states at the Fermi level are averaged over about 0.1 eV.", "A label such as Ga1 counts that element's sites, in the structure's order.", "The formation energy is relative to hcp Mg, fcc Au and α-Ga.", "Our list of phases has no other structure of this formula, so none was compared."], "values": {"formation_energy_eV_per_atom": -0.047, "energy_above_hull_meV_per_atom": 119, "cohesive_energy_eV_per_atom": 2.73, "band_gap_eV": 0.0, "states_at_fermi_level_per_eV_per_atom": 0.39, "unenhanced_sommerfeld_coefficient_mJ_per_K2_per_mol_of_atoms": 0.92, "density_g_per_cm3": 6.66, "volume_Å3_per_atom": 18.21, "magnetic_order": "none", "formation_energy_with_spin_orbit_eV_per_atom": -0.053, "band_gap_with_spin_orbit_eV": 0.0, "states_at_fermi_level_with_spin_orbit_per_eV_per_atom": 0.39, "dimensions_of_bonding": 3, "is_polar": false, "nearest_neighbours_Å": {"Au–Ga": 2.66, "Ga–Ga": 2.81, "Mg–Ga": 2.88}, "neighbours": {"Mg": "12 Ga (4 at 2.88 and 8 at 2.97 Å) [cuboctahedron]", "Au": "8 Ga at 2.66 Å [cube]", "Ga1": "4 Mg at 2.88 Å and 8 Ga (4 at 2.96 and 4 at 3.04 Å) [cuboctahedron]", "Ga2": "8 Ga (4 at 2.81 and 4 at 3.04 Å) and 4 Mg at 2.97 Å [cuboctahedron]", "Ga3": "2 Au at 2.66 Å, 7 Ga (2 at 2.81, 4 at 2.96 and 1 at 3.28 Å) and 2 Mg at 2.97 Å"}, "shortest_distances_of_other_pairs_Å": {"Mg–Au": 3.74, "Mg–Mg": 3.97}, "lowest_mixture_of_other_formulas": [{"formula": "Ga", "share_of_atoms": 0.409}, {"formula": "Mg2Ga5", "space_group": "I4/mmm", "share_of_atoms": 0.318, "formation_energy_eV_per_atom": -0.137, "structure_is_from": "the Materials Project"}, {"formula": "MgAuGa", "space_group": "P-62m", "share_of_atoms": 0.273, "formation_energy_eV_per_atom": -0.447, "structure_is_from": "the Materials Project"}], "energy_above_that_mixture_meV_per_atom": 119}, "structure": {"cell": {"a": 4.183, "c": 11.449}, "sites": [["Mg", "2g", 0, 0, 0.3268], ["Au", "1a", 0, 0, 0], ["Ga", "2e", 0, 0.5, 0.5], ["Ga", "2h", 0.5, 0.5, 0.3071], ["Ga", "4i", 0, 0.5, 0.1431]], "relaxed_in": "r²SCAN", "before_relaxation": {"source": "a calculated one from the Alexandria database", "space_group": "P4/mmm", "cell": {"a": 4.365, "c": 11.025}, "sites": [["Mg", "2g", 0, 0, 0.3233], ["Au", "1a", 0, 0, 0], ["Ga", "2e", 0, 0.5, 0.5], ["Ga", "2h", 0.5, 0.5, 0.31], ["Ga", "4i", 0, 0.5, 0.1426]]}}, "notes_on_the_results": {"notes": ["DFT reaches this structure both by itself and after a learned potential has taken the relaxation's first steps. No distortion of lower symmetry was looked for, except any that an order of spins or orbitals brings, so the crystal may be unstable against one.", "No moments survive from a start with parallel spins."]}, "run_times": {"relaxation_and_ground_state": ["The learned potential PET-MAD, first guess at the structure, which DFT may not use (11 atoms): 13 s on 4 vCPUs (AMD EPYC).", "r²SCAN single point, 5 runs (11 atoms): from 9 s (50 k-points, spin-polarised) to 16 s (432 k-points) on 4 vCPUs (AMD EPYC), summing to 58 s.", "r²SCAN relaxation, 3 runs (11 atoms, 196 k-points): from 7 s (2 steps) to 14 s (7 steps) on 16 vCPUs (AMD EPYC), summing to 32 s.", "r²SCAN relaxation (11 atoms, 72 k-points, 5 steps): 11 s on 4 vCPUs (AMD EPYC).", "r²SCAN single point with band energies (11 atoms, 256 k-points, bands at 121 k-points): 15 s on 16 vCPUs (AMD EPYC).", "r²SCAN single point with density of states (11 atoms, 147 k-points, 1,176-point k-mesh for the density of states): 10 s on 16 vCPUs (AMD EPYC).", "r²SCAN+SOC single point with density of states (11 atoms, 147 k-points, 1,176-point k-mesh for the density of states): 24 s on 16 vCPUs (AMD EPYC).", "Together these used 27 vCPU-minutes."]}}